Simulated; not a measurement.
{"formula": "Ag2Pt2O7", "space_group": "Fd-3m", "property": "magnetic ground state among collinear orders", "method": {"name": "r²SCAN", "program": "dft", "known_error": "On oxides and halides that come out as metals without a U in our tests, it told rightly whether a magnet has a net moment or is an antiferromagnet in 25 of 44, and gave moments to 32 of 38 that have no magnetic order. Its competing phases and elements may have used any of our builds. Put on one zero, their energies agreed within 0.13 meV per atom in nine of ten, but about one magnetic run in fifty ended in another state."}, "notes": ["The moments are spins alone, and a site's is that within a sphere whose radius is about 0.4 of its atom's shortest bond.", "A label such as O1 counts that element's sites, in the structure's order.", "The values with spin–orbit coupling rest on a further run, with no atom moved and the spins started along c. All the others leave it out.", "Without a U, r²SCAN can turn an insulating oxide or halide with moments into a metal.", "r²SCAN can give a metal moments that are too large, or that the real one lacks, and can choose the wrong order."], "caution": "Some of these results are doubtful; see the notes after them.", "values": {"magnetic_order": "ferromagnetic", "kind_of_order_is_decided_in_this_method": true, "net_moment_μB_per_formula_unit": 1.02, "magnetisation_T": 0.093, "site_moments_μB": {"Pt": 0.14, "O1": -0.09, "O2": 0.11}, "spin_polarisation_at_fermi_level_percent": -68, "with_spin_orbit": {"net_spin_moment_μB_per_formula_unit": 0.89}, "without_it_on_the_same_k_points": {"net_spin_moment_μB_per_formula_unit": 1.11}, "list_of_orders": [{"order": "parallel spins", "energy_meV_per_magnetic_atom": 0}, {"order": "no moments", "energy_meV_per_magnetic_atom": 21}]}, "structure": {"origin_choice": 2, "cell": {"a": 10.053}, "sites": [["Ag", "16c", 0, 0, 0], ["Pt", "16d", 0.5, 0.5, 0.5], ["O", "8a", 0.125, 0.125, 0.125], ["O", "48f", 0.4179, 0.125, 0.125]], "relaxed_in": "r²SCAN", "starting_structure": "a calculated one from the Alexandria database"}, "ground_state": {"method": "r²SCAN", "program": "dft", "energy_above_hull_meV_per_atom": 12}, "notes_on_the_results": {"notes": ["By their coarse meshes of k-points, the list's energies can be several meV off.", "The polarisation is averaged over about 0.1 eV, and is negative since it favours the minority spin.", "This is the lowest state found from eight collinear starts. The list's distances and energies, per Pt, are from rougher runs with fewer k-points, on the structure relaxed from parallel spins. With the two compared states relaxed and with the full k-points, the best other state lies 19.6 meV per Pt higher."]}}